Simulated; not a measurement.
{"formula": "Ti8MnAl2", "space_group": "Immm", "property": "plasma frequency and Fermi velocity", "method": {"name": "r²SCAN", "program": "The DFT code and BoltzTraP2 26.3.1", "known_error": "In our tests on 28 metals, its plasma frequencies missed the measured ones by 13% in the median and were mostly too high, most of all in the magnets Fe and FeSn, at 1.7 and 2.6 times the measured."}, "notes": ["BoltzTraP2 interpolated the bands from 1760 irreducible k-points. The sums over the Fermi surface are at 300 K, without spin–orbit coupling. The plasma frequency is Drude's, unscreened. All electrons are taken to have one mean free path λ, which isn't calculated. Correlations that make electrons heavier are left out.", "These are the figures of the magnetic order that is given, and can change much with that order.", "The remaining notes are on the crystal's structure and ground state.", "r²SCAN can give a metal moments that are too large, or that the real one lacks, and can choose the wrong order."], "values": {"plasma_frequency_eV": 1.85, "rms_fermi_velocity_1e5_m_per_s": 1.82, "resistivity_times_mean_free_path_1e-16_ohm_m2": 29.7, "lowest_plasma_frequency_eV": 0.96, "highest_plasma_frequency_eV": 2.27, "resistivity_times_mean_free_path_along_best_axis_1e-16_ohm_m2": 19.8, "resistivity_times_mean_free_path_along_worst_axis_1e-16_ohm_m2": 88.0}, "structure": {"cell": {"a": 4.599, "b": 6.005, "c": 13.09}, "sites": [["Ti", "4g", 0, 0.2621, 0], ["Ti", "4i", 0, 0, 0.1774], ["Ti", "8l", 0, 0.2329, 0.3704], ["Mn", "2b", 0, 0.5, 0.5], ["Al", "4j", 0.5, 0, 0.3118]], "relaxed_in": "r²SCAN", "starting_structure": "a calculated one from the Alexandria database"}, "ground_state": {"method": "r²SCAN", "program": "dft", "energy_above_hull_meV_per_atom": 58, "magnetic_order": "antiferromagnetic"}, "notes_on_the_results": {"notes": ["The plasma frequency is 2.27 eV along a, 2.05 along b and 0.96 along c, with a root mean square of 1.85. On their own k-mesh, these sums have 0.65 states per eV and atom at the Fermi level.", "The resistivity times λ is 19.8 × 10⁻¹⁶ Ω m² along a, 25.5 along b and 88.0 along c, with a harmonic mean of 29.7."]}, "run_times": {"this_property": ["r²SCAN single point with band energies, 13 runs (22 atoms, 252 k-points, spin-polarised): from 50 s (bands at 48 k-points) to 3.5 min (bands at 440 k-points) on 16 vCPUs, summing to 21 min.", "BoltzTraP2, band interpolation and Boltzmann transport, 5 runs (22 atoms): from 5 s (26 bands, 48 irreducible k-points) to 38 s (30 bands, 1,760 irreducible k-points) on 4 vCPUs (AMD EPYC), summing to 70 s.", "Together these used 5.6 vCPU-hours."]}}